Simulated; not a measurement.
{"material": "amorphous Ba₀.₆Al₀.₄O₁.₂ on 4H-SiC", "family": "amorphous insulators on GaN and silicon carbide", "design": {"channel": "4H-SiC", "host": "Ba", "guest": "Al", "share": 0.4, "nitrogen": 0}, "what": "one periodic stack of amorphous Ba₀.₆Al₀.₄O₁.₂ and 4H-SiC(0001), with two interfaces", "formula": "Al18Ba27C120H24O66Si120", "method": "Quenched from the melt with the learned potential PET-MAD, and partly relaxed in r²SCAN with the channel's inner planes held. The barriers use this stack's line-up, HSE06 edges for the channel, and dielectric-dependent PBE0 edges for the vibrating glass. The channel is two mirrored halves, whose backs are capped with hydrogen and face each other across a gap.", "check_against_measurements": {"summary": "Barriers for holes were compared with 18 photoemission values from three groups, mostly of simple oxides on GaN. A change of insulator within one group's values was 0.63 eV off, against 1.03 eV for predicting no change, but among the metal oxides alone it was hardly better than predicting no change. Barriers for electrons failed the same check (1.6 eV off, no better than no change), and oxynitrides, the interface's own dipole and the other properties are unchecked.", "properties": {"barrier for holes": {"bar": "missed, with an error in a change of 0.63 eV, where 0.5 was allowed and predicting no change gives 1.03", "least_change_taken_as_resolved": "0.65 eV"}}, "failed": {"barrier for electrons": "an error in a change of 1.63 eV, against a bar of 0.50 and 1.60 for predicting no change"}}, "known_limit": "Against 12 measured cases on GaN and SiC, ten of this method's conduction edges were within about 0.8 eV, as often high as low. MgO's was about 3 eV too low, and that of an oxide of Al and Ti 1.5 eV too high. So a change in the barrier for electrons between insulators was no better than predicting none.", "caveats": ["By our own rule, a cell is partly crystallised if its cations' strongest Bragg peak is over half a perfect crystal's. Glassy ones have 0.15 to 0.4 of it, and some lie between.", "The hybrid's gaps of these glasses can miss those of real films by about 2 eV either way. Silica's is 9.9 eV against a measured 8.9 (Afanas'ev and Stesmans, 2000), and MgO's barriers on GaN are 2.3 eV for holes and 0.1 for electrons, against a measured 1.2 and 2.8 (Supardan and colleagues, 2019)."], "quench_ps": 13.8, "partly_crystallised": false, "strongest_bragg_peak_of_the_cations": 0.19, "barriers_ev": {"electrons": 0.4, "holes": 1.823}, "r2scan_gap_at_one_k_point_ev": 1.726, "largest_force_left_ev_angstrom": 0.104, "structure_from_learned_potential": {"lattice_angstrom": [[9.228, 5.328, 0.0], [-9.228, 5.328, 0.0], [0.0, 0.0, 50.98]], "sites_fractional": [["Si", 0.9959, 0.5008, 0.5371], ["Si", 0.1662, 0.8356, 0.5408], ["Si", 0.0008, 0.0058, 0.536], ["Si", 0.1675, 0.3372, 0.5354], ["Si", 0.331, 0.6698, 0.5369], ["Si", 0.3335, 0.1706, 0.5372], ["Si", 0.5001, 0.503, 0.5374], ["Si", 0.6681, 0.8372, 0.5384], ["Si", 0.5013, 0.0025, 0.5383], ["Si", 0.6634, 0.334, 0.5378], ["Si", 0.8331, 0.668, 0.5384], ["Si", 0.8328, 0.1688, 0.538], ["C", 0.164, 0.6692, 0.5259], ["C", 0.3331, 0.0016, 0.5266], ["C", 0.1683, 0.1709, 0.5241], ["C", 0.334, 0.5037, 0.5245], ["C", 0.5, 0.8353, 0.5257], ["C", 0.4994, 0.336, 0.5254], ["C", 0.6674, 0.6697, 0.5262], ["C", 0.8326, 0.0024, 0.5248], ["C", 0.6662, 0.1692, 0.5254], ["C", 0.8303, 0.501, 0.5249], ["C", 0.0003, 0.8356, 0.5265], ["C", 0.9994, 0.3351, 0.5255], ["Si", 0.1661, 0.6676, 0.4885], ["Si", 0.3331, 0.9998, 0.4888], ["Si", 0.1671, 0.1674, 0.4875], ["Si", 0.3336, 0.5007, 0.4877], ["Si", 0.5002, 0.8339, 0.4884], ["Si", 0.5, 0.3337, 0.4882], ["Si", 0.667, 0.6674, 0.4885], ["Si", 0.8327, 0.0001, 0.4881], ["Si", 0.6664, 0.167, 0.4884], ["Si", 0.8326, 0.5002, 0.4881], ["Si", 0.0002, 0.8332, 0.4888], ["Si", 0.9995, 0.3334, 0.4881], ["C", 0.1667, 0.5, 0.4759], ["C", 0.3333, 0.8333, 0.4759], ["C", 0.1667, 1.0, 0.4759], ["C", 0.3333, 0.3333, 0.4759], ["C", 0.5, 0.6667, 0.4759], ["C", 0.5, 0.1667, 0.4759], ["C", 0.6667, 0.5, 0.4759], ["C", 0.8333, 0.8333, 0.4759], ["C", 0.6667, 1.0, 0.4759], ["C", 0.8333, 0.3333, 0.4759], ["C", 0.0, 0.6667, 0.4759], ["C", 0.0, 0.1667, 0.4759], ["Si", 0.1667, 0.5, 0.4388], ["Si", 0.3333, 0.8333, 0.4388], ["Si", 0.1667, 1.0, 0.4388], ["Si", 0.3333, 0.3333, 0.4388], ["Si", 0.5, 0.6667, 0.4388], ["Si", 0.5, 0.1667, 0.4388], ["Si", 0.6667, 0.5, 0.4388], ["Si", 0.8333, 0.8333, 0.4388], ["Si", 0.6667, 1.0, 0.4388], ["Si", 0.8333, 0.3333, 0.4388], ["Si", 0.0, 0.6667, 0.4388], ["Si", 0.0, 0.1667, 0.4388], ["C", 0.1667, 0.6667, 0.4264], ["C", 0.3333, 0.0, 0.4264], ["C", 0.1667, 0.1667, 0.4264], ["C", 0.3333, 0.5, 0.4264], ["C", 0.5, 0.8333, 0.4264], ["C", 0.5, 0.3333, 0.4264], ["C", 0.6667, 0.6667, 0.4264], ["C", 0.8333, 0.0, 0.4264], ["C", 0.6667, 0.1667, 0.4264], ["C", 0.8333, 0.5, 0.4264], ["C", 0.0, 0.8333, 0.4264], ["C", 0.0, 0.3333, 0.4264], ["Si", 0.1667, 0.6667, 0.3894], ["Si", 0.3333, 0.0, 0.3894], ["Si", 0.1667, 0.1667, 0.3894], ["Si", 0.3333, 0.5, 0.3894], ["Si", 0.5, 0.8333, 0.3894], ["Si", 0.5, 0.3333, 0.3894], ["Si", 0.6667, 0.6667, 0.3894], ["Si", 0.8333, 0.0, 0.3894], ["Si", 0.6667, 0.1667, 0.3894], ["Si", 0.8333, 0.5, 0.3894], ["Si", 0.0, 0.8333, 0.3894], ["Si", 0.0, 0.3333, 0.3894], ["C", 1.0, 0.5, 0.3771], ["C", 0.1667, 0.8333, 0.3771], ["C", 0.0, 0.0, 0.3771], ["C", 0.1667, 0.3333, 0.3771], ["C", 0.3333, 0.6667, 0.3771], ["C", 0.3333, 0.1667, 0.3771], ["C", 0.5, 0.5, 0.3771], ["C", 0.6667, 0.8333, 0.3771], ["C", 0.5, 1.0, 0.3771], ["C", 0.6667, 0.3333, 0.3771], ["C", 0.8333, 0.6667, 0.3771], ["C", 0.8333, 0.1667, 0.3771], ["Si", 1.0, 0.5, 0.34], ["Si", 0.1667, 0.8333, 0.34], ["Si", 0.0, 0.0, 0.34], ["Si", 0.1667, 0.3333, 0.34], ["Si", 0.3333, 0.6667, 0.34], ["Si", 0.3333, 0.1667, 0.34], ["Si", 0.5, 0.5, 0.34], ["Si", 0.6667, 0.8333, 0.34], ["Si", 0.5, 1.0, 0.34], ["Si", 0.6667, 0.3333, 0.34], ["Si", 0.8333, 0.6667, 0.34], ["Si", 0.8333, 0.1667, 0.34], ["C", 0.1667, 0.6667, 0.3276], ["C", 0.3333, 0.0, 0.3276], ["C", 0.1667, 0.1667, 0.3276], ["C", 0.3333, 0.5, 0.3276], ["C", 0.5, 0.8333, 0.3276], ["C", 0.5, 0.3333, 0.3276], ["C", 0.6667, 0.6667, 0.3276], ["C", 0.8333, 0.0, 0.3276], ["C", 0.6667, 0.1667, 0.3276], ["C", 0.8333, 0.5, 0.3276], ["C", 0.0, 0.8333, 0.3276], ["C", 0.0, 0.3333, 0.3276], ["H", 0.1667, 0.6667, 0.3066], ["H", 0.3333, 0.0, 0.3066], ["H", 0.1667, 0.1667, 0.3066], ["H", 0.3333, 0.5, 0.3066], ["H", 0.5, 0.8333, 0.3066], ["H", 0.5, 0.3333, 0.3066], ["H", 0.6667, 0.6667, 0.3066], ["H", 0.8333, 0.0, 0.3066], ["H", 0.6667, 0.1667, 0.3066], ["H", 0.8333, 0.5, 0.3066], ["H", 0.0, 0.8333, 0.3066], ["H", 0.0, 0.3333, 0.3066], ["Si", 0.0024, 0.5022, 0.0006], ["Si", 0.1648, 0.837, 0.999], ["Si", 0.9976, 0.0013, 0.9994], ["Si", 0.168, 0.3359, 0.9991], ["Si", 0.334, 0.6693, 0.0001], ["Si", 0.3299, 0.166, 0.0004], ["Si", 0.5026, 0.5057, 0.9968], ["Si", 0.6665, 0.8444, 0.0], ["Si", 0.4946, 0.9989, 0.0004], ["Si", 0.6662, 0.334, 0.0071], ["Si", 0.8334, 0.6684, 0.9974], ["Si", 0.8376, 0.1718, 0.9994], ["C", 0.1668, 0.671, 0.0122], ["C", 0.3313, 0.0013, 0.0126], ["C", 0.1654, 0.1688, 0.0121], ["C", 0.3355, 0.5018, 0.0116], ["C", 0.4972, 0.8352, 0.013], ["C", 0.499, 0.3358, 0.0114], ["C", 0.6676, 0.672, 0.0105], ["C", 0.8356, 0.0058, 0.0125], ["C", 0.6663, 0.1662, 0.0123], ["C", 0.8338, 0.5019, 0.012], ["C", 0.9979, 0.8339, 0.0117], ["C", 0.0016, 0.3357, 0.0125], ["Si", 0.1671, 0.6679, 0.0492], ["Si", 0.3322, 0.9993, 0.0494], ["Si", 0.1658, 0.1668, 0.0491], ["Si", 0.3341, 0.5006, 0.0488], ["Si", 0.499, 0.8329, 0.0496], ["Si", 0.499, 0.3341, 0.0497], ["Si", 0.6668, 0.6682, 0.0483], ["Si", 0.8344, 0.001, 0.0493], ["Si", 0.6667, 0.1658, 0.0501], ["Si", 0.8342, 0.5014, 0.0499], ["Si", 0.9993, 0.8334, 0.0488], ["Si", 0.0008, 0.3334, 0.0493], ["C", 0.1667, 0.5, 0.0616], ["C", 0.3333, 0.8333, 0.0616], ["C", 0.1667, 1.0, 0.0616], ["C", 0.3333, 0.3333, 0.0616], ["C", 0.5, 0.6667, 0.0616], ["C", 0.5, 0.1667, 0.0616], ["C", 0.6667, 0.5, 0.0616], ["C", 0.8333, 0.8333, 0.0616], ["C", 0.6667, 1.0, 0.0616], ["C", 0.8333, 0.3333, 0.0616], ["C", 0.0, 0.6667, 0.0616], ["C", 0.0, 0.1667, 0.0616], ["Si", 0.1667, 0.5, 0.0988], ["Si", 0.3333, 0.8333, 0.0988], ["Si", 0.1667, 1.0, 0.0988], ["Si", 0.3333, 0.3333, 0.0988], ["Si", 0.5, 0.6667, 0.0988], ["Si", 0.5, 0.1667, 0.0988], ["Si", 0.6667, 0.5, 0.0988], ["Si", 0.8333, 0.8333, 0.0988], ["Si", 0.6667, 1.0, 0.0988], ["Si", 0.8333, 0.3333, 0.0988], ["Si", 0.0, 0.6667, 0.0988], ["Si", 0.0, 0.1667, 0.0988], ["C", 0.1667, 0.6667, 0.1111], ["C", 0.3333, 0.0, 0.1111], ["C", 0.1667, 0.1667, 0.1111], ["C", 0.3333, 0.5, 0.1111], ["C", 0.5, 0.8333, 0.1111], ["C", 0.5, 0.3333, 0.1111], ["C", 0.6667, 0.6667, 0.1111], ["C", 0.8333, 0.0, 0.1111], ["C", 0.6667, 0.1667, 0.1111], ["C", 0.8333, 0.5, 0.1111], ["C", 0.0, 0.8333, 0.1111], ["C", 0.0, 0.3333, 0.1111], ["Si", 0.1667, 0.6667, 0.1482], ["Si", 0.3333, 0.0, 0.1482], ["Si", 0.1667, 0.1667, 0.1482], ["Si", 0.3333, 0.5, 0.1482], ["Si", 0.5, 0.8333, 0.1482], ["Si", 0.5, 0.3333, 0.1482], ["Si", 0.6667, 0.6667, 0.1482], ["Si", 0.8333, 0.0, 0.1482], ["Si", 0.6667, 0.1667, 0.1482], ["Si", 0.8333, 0.5, 0.1482], ["Si", 0.0, 0.8333, 0.1482], ["Si", 0.0, 0.3333, 0.1482], ["C", 1.0, 0.5, 0.1604], ["C", 0.1667, 0.8333, 0.1604], ["C", 0.0, 0.0, 0.1604], ["C", 0.1667, 0.3333, 0.1604], ["C", 0.3333, 0.6667, 0.1604], ["C", 0.3333, 0.1667, 0.1604], ["C", 0.5, 0.5, 0.1604], ["C", 0.6667, 0.8333, 0.1604], ["C", 0.5, 1.0, 0.1604], ["C", 0.6667, 0.3333, 0.1604], ["C", 0.8333, 0.6667, 0.1604], ["C", 0.8333, 0.1667, 0.1604], ["Si", 1.0, 0.5, 0.1976], ["Si", 0.1667, 0.8333, 0.1976], ["Si", 0.0, 0.0, 0.1976], ["Si", 0.1667, 0.3333, 0.1976], ["Si", 0.3333, 0.6667, 0.1976], ["Si", 0.3333, 0.1667, 0.1976], ["Si", 0.5, 0.5, 0.1976], ["Si", 0.6667, 0.8333, 0.1976], ["Si", 0.5, 1.0, 0.1976], ["Si", 0.6667, 0.3333, 0.1976], ["Si", 0.8333, 0.6667, 0.1976], ["Si", 0.8333, 0.1667, 0.1976], ["C", 0.1667, 0.6667, 0.2099], ["C", 0.3333, 0.0, 0.2099], ["C", 0.1667, 0.1667, 0.2099], ["C", 0.3333, 0.5, 0.2099], ["C", 0.5, 0.8333, 0.2099], ["C", 0.5, 0.3333, 0.2099], ["C", 0.6667, 0.6667, 0.2099], ["C", 0.8333, 0.0, 0.2099], ["C", 0.6667, 0.1667, 0.2099], ["C", 0.8333, 0.5, 0.2099], ["C", 0.0, 0.8333, 0.2099], ["C", 0.0, 0.3333, 0.2099], ["H", 0.1667, 0.6667, 0.2309], ["H", 0.3333, 0.0, 0.2309], ["H", 0.1667, 0.1667, 0.2309], ["H", 0.3333, 0.5, 0.2309], ["H", 0.5, 0.8333, 0.2309], ["H", 0.5, 0.3333, 0.2309], ["H", 0.6667, 0.6667, 0.2309], ["H", 0.8333, 0.0, 0.2309], ["H", 0.6667, 0.1667, 0.2309], ["H", 0.8333, 0.5, 0.2309], ["H", 0.0, 0.8333, 0.2309], ["H", 0.0, 0.3333, 0.2309], ["O", 0.7957, 0.8582, 0.7991], ["Ba", 0.1878, 0.0577, 0.8662], ["O", 0.8239, 0.1602, 0.5698], ["O", 0.0167, 0.299, 0.7479], ["Ba", 0.3475, 0.0169, 0.6067], ["O", 0.3438, 0.1328, 0.7124], ["Ba", 0.1293, 0.7319, 0.7862], ["O", 0.3222, 0.6528, 0.5691], ["O", 0.8303, 0.653, 0.5708], ["O", 0.1058, 0.9678, 0.8077], ["O", 0.1595, 0.4683, 0.7931], ["Ba", 0.7747, 0.088, 0.7122], ["O", 0.5573, 0.4962, 0.7134], ["O", 0.6409, 0.9512, 0.9214], ["Ba", 0.4683, 0.3004, 0.9289], ["Ba", 0.7148, 0.7166, 0.7431], ["O", 0.973, 0.4911, 0.569], ["O", 0.2074, 0.9036, 0.747], ["O", 0.5854, 0.774, 0.7009], ["Al", 0.1688, 0.1784, 0.5826], ["O", 0.3235, 0.5056, 0.6157], ["O", 0.8097, 0.1909, 0.8857], ["O", 0.3476, 0.227, 0.8282], ["Al", 0.6641, 0.0447, 0.9516], ["O", 0.3117, 0.8055, 0.6376], ["O", 0.3235, 0.1796, 0.5694], ["Al", 0.4196, 0.1173, 0.682], ["Al", 0.9878, 0.3772, 0.7763], ["Ba", 0.6052, 0.0204, 0.7856], ["O", 0.1653, 0.3493, 0.967], ["Ba", 0.0326, 0.2305, 0.9134], ["O", 0.8918, 0.6644, 0.8188], ["Al", 0.2993, 0.0951, 0.8041], ["Ba", 0.332, 0.4456, 0.7577], ["O", 0.023, 0.7496, 0.6418], ["Al", 0.1605, 0.0105, 0.953], ["Ba", 0.7008, 0.7311, 0.9355], ["O", 0.8258, 0.4851, 0.6174], ["Ba", 0.5268, 0.4278, 0.6166], ["Al", 0.6011, 0.7247, 0.8002], ["O", 0.321, 0.6616, 0.9679], ["Ba", 0.7113, 0.4217, 0.7951], ["O", 0.8361, 0.6526, 0.9662], ["Ba", 0.3351, 0.8379, 0.9292], ["Ba", 0.0765, 0.9176, 0.7053], ["O", 0.317, 0.1563, 0.9686], ["Ba", 0.3034, 0.431, 0.8304], ["O", 0.7218, 0.6677, 0.6328], ["O", 0.3759, 0.9831, 0.8102], ["O", 0.0141, 0.5038, 0.969], ["Al", 0.675, 0.0094, 0.5843], ["O", 0.1824, 0.3419, 0.569], ["O", 0.0178, 0.0336, 0.5677], ["O", 0.5241, 0.0842, 0.7472], ["Ba", 0.0175, 0.0847, 0.77], ["Al", 0.3349, 0.5091, 0.5821], ["Al", 0.4685, 0.5863, 0.6988], ["O", 0.644, 0.1908, 0.9297], ["O", 0.1415, 0.5156, 0.9218], ["Al", 0.1916, 0.8194, 0.659], ["O", 0.3267, 0.1762, 0.7719], ["O", 0.826, 0.1742, 0.9676], ["O", 0.9484, 0.2669, 0.6765], ["Ba", 0.1959, 0.3015, 0.6565], ["O", 0.5323, 0.7401, 0.8313], ["O", 0.1701, 0.835, 0.5726], ["Al", 0.3597, 0.0847, 0.7453], ["O", 0.6652, 0.8803, 0.9693], ["Ba", 0.897, 0.8795, 0.6068], ["O", 0.8547, 0.2431, 0.7974], ["Al", 0.8216, 0.492, 0.5829], ["O", 0.1258, 0.2491, 0.8669], ["O", 0.9315, 0.5012, 0.7657], ["O", 0.897, 0.9581, 0.7307], ["Ba", 0.391, 0.8333, 0.7182], ["Al", 0.9281, 0.8447, 0.8191], ["Ba", 0.5323, 0.7772, 0.6458], ["O", 0.6813, 0.0077, 0.6179], ["O", 0.4742, 0.0028, 0.8845], ["Al", 0.8416, 0.6112, 0.6436], ["O", 0.006, 0.0027, 0.9672], ["Al", 0.5899, 0.451, 0.6812], ["O", 0.5174, 0.0039, 0.5705], ["Ba", 0.3814, 0.8385, 0.8478], ["O", 0.4997, 0.0021, 0.9686], ["O", 0.5082, 0.2831, 0.6646], ["Ba", 0.8843, 0.1337, 0.8436], ["Ba", 0.7432, 0.2311, 0.6479], ["O", 0.7756, 0.5202, 0.6736], ["O", 0.6773, 0.8553, 0.5705], ["O", 0.5602, 0.5445, 0.7963], ["Ba", 0.7058, 0.6373, 0.8586], ["O", 0.1931, 0.0478, 0.92], ["O", 0.1602, 0.737, 0.6896], ["Ba", 0.8585, 0.4648, 0.9268], ["O", 0.4855, 0.5047, 0.5696], ["O", 0.1682, 0.1514, 0.6156], ["Al", 0.6423, 0.0906, 0.901], ["O", 0.3013, 0.5392, 0.7124], ["Ba", 0.1382, 0.6165, 0.6079], ["Al", 0.1682, 0.506, 0.9547], ["O", 0.4716, 0.515, 0.6675], ["O", 0.5322, 0.7605, 0.771], ["O", 0.2584, 0.0075, 0.6635], ["O", 0.6822, 0.5327, 0.9031], ["O", 0.1705, 0.8588, 0.9668], ["O", 0.5429, 0.0523, 0.6828], ["Ba", 0.0295, 0.481, 0.7095], ["O", 0.9131, 0.8956, 0.8516], ["O", 0.6636, 0.3453, 0.5703], ["O", 0.5077, 0.4983, 0.9654]]}, "structure_after_r2scan": {"lattice_angstrom": [[9.228, 5.328, 0.0], [-9.228, 5.328, 0.0], [0.0, 0.0, 50.98]], "sites_fractional": [["Si", 0.9984, 0.4991, 0.537], ["Si", 0.1646, 0.8323, 0.5401], ["Si", 0.0008, 0.0031, 0.5362], ["Si", 0.1684, 0.3335, 0.536], ["Si", 0.3308, 0.666, 0.5375], ["Si", 0.3348, 0.1673, 0.5373], ["Si", 0.5022, 0.5002, 0.5368], ["Si", 0.6686, 0.8337, 0.5379], ["Si", 0.502, 0.9993, 0.538], ["Si", 0.664, 0.331, 0.5372], ["Si", 0.8334, 0.6647, 0.5379], ["Si", 0.8326, 0.1656, 0.5382], ["C", 0.1654, 0.667, 0.5258], ["C", 0.3337, 0.999, 0.5265], ["C", 0.169, 0.1681, 0.5243], ["C", 0.3343, 0.5007, 0.5248], ["C", 0.4996, 0.8316, 0.5257], ["C", 0.4998, 0.333, 0.525], ["C", 0.6683, 0.6672, 0.5257], ["C", 0.8332, 0.0003, 0.5248], ["C", 0.6667, 0.1664, 0.5253], ["C", 0.832, 0.4985, 0.5247], ["C", 0.9994, 0.8334, 0.5261], ["C", 0.0005, 0.3325, 0.5258], ["Si", 0.1664, 0.6672, 0.4886], ["Si", 0.3333, 0.9994, 0.4889], ["Si", 0.1673, 0.167, 0.4877], ["Si", 0.3334, 0.5001, 0.4879], ["Si", 0.4998, 0.833, 0.4885], ["Si", 0.4999, 0.333, 0.4881], ["Si", 0.6672, 0.6671, 0.4884], ["Si", 0.8329, 0.9999, 0.4881], ["Si", 0.6665, 0.1665, 0.4883], ["Si", 0.8329, 0.4998, 0.4881], ["Si", 0.9998, 0.8329, 0.4886], ["Si", 0.9997, 0.3328, 0.4883], ["C", 0.1667, 0.5, 0.4759], ["C", 0.3333, 0.8333, 0.4759], ["C", 0.1667, 1.0, 0.4759], ["C", 0.3333, 0.3333, 0.4759], ["C", 0.5, 0.6667, 0.4759], ["C", 0.5, 0.1667, 0.4759], ["C", 0.6667, 0.5, 0.4759], ["C", 0.8333, 0.8333, 0.4759], ["C", 0.6667, 1.0, 0.4759], ["C", 0.8333, 0.3333, 0.4759], ["C", 0.0, 0.6667, 0.4759], ["C", 0.0, 0.1667, 0.4759], ["Si", 0.1667, 0.5, 0.4388], ["Si", 0.3333, 0.8333, 0.4388], ["Si", 0.1667, 1.0, 0.4388], ["Si", 0.3333, 0.3333, 0.4388], ["Si", 0.5, 0.6667, 0.4388], ["Si", 0.5, 0.1667, 0.4388], ["Si", 0.6667, 0.5, 0.4388], ["Si", 0.8333, 0.8333, 0.4388], ["Si", 0.6667, 1.0, 0.4388], ["Si", 0.8333, 0.3333, 0.4388], ["Si", 0.0, 0.6667, 0.4388], ["Si", 0.0, 0.1667, 0.4388], ["C", 0.1667, 0.6667, 0.4264], ["C", 0.3333, 0.0, 0.4264], ["C", 0.1667, 0.1667, 0.4264], ["C", 0.3333, 0.5, 0.4264], ["C", 0.5, 0.8333, 0.4264], ["C", 0.5, 0.3333, 0.4264], ["C", 0.6667, 0.6667, 0.4264], ["C", 0.8333, 0.0, 0.4264], ["C", 0.6667, 0.1667, 0.4264], ["C", 0.8333, 0.5, 0.4264], ["C", 0.0, 0.8333, 0.4264], ["C", 0.0, 0.3333, 0.4264], ["Si", 0.1667, 0.6667, 0.3894], ["Si", 0.3333, 0.0, 0.3894], ["Si", 0.1667, 0.1667, 0.3894], ["Si", 0.3333, 0.5, 0.3894], ["Si", 0.5, 0.8333, 0.3894], ["Si", 0.5, 0.3333, 0.3894], ["Si", 0.6667, 0.6667, 0.3894], ["Si", 0.8333, 0.0, 0.3894], ["Si", 0.6667, 0.1667, 0.3894], ["Si", 0.8333, 0.5, 0.3894], ["Si", 0.0, 0.8333, 0.3894], ["Si", 0.0, 0.3333, 0.3894], ["C", 1.0, 0.5, 0.3771], ["C", 0.1667, 0.8333, 0.3771], ["C", 0.0, 0.0, 0.3771], ["C", 0.1667, 0.3333, 0.3771], ["C", 0.3333, 0.6667, 0.3771], ["C", 0.3333, 0.1667, 0.3771], ["C", 0.5, 0.5, 0.3771], ["C", 0.6667, 0.8333, 0.3771], ["C", 0.5, 1.0, 0.3771], ["C", 0.6667, 0.3333, 0.3771], ["C", 0.8333, 0.6667, 0.3771], ["C", 0.8333, 0.1667, 0.3771], ["Si", 1.0, 0.5, 0.34], ["Si", 0.1667, 0.8333, 0.34], ["Si", 0.0, 0.0, 0.34], ["Si", 0.1667, 0.3333, 0.34], ["Si", 0.3333, 0.6667, 0.34], ["Si", 0.3333, 0.1667, 0.34], ["Si", 0.5, 0.5, 0.34], ["Si", 0.6667, 0.8333, 0.34], ["Si", 0.5, 1.0, 0.34], ["Si", 0.6667, 0.3333, 0.34], ["Si", 0.8333, 0.6667, 0.34], ["Si", 0.8333, 0.1667, 0.34], ["C", 0.1667, 0.6667, 0.3276], ["C", 0.3333, 0.0, 0.3276], ["C", 0.1667, 0.1667, 0.3276], ["C", 0.3333, 0.5, 0.3276], ["C", 0.5, 0.8333, 0.3276], ["C", 0.5, 0.3333, 0.3276], ["C", 0.6667, 0.6667, 0.3276], ["C", 0.8333, 0.0, 0.3276], ["C", 0.6667, 0.1667, 0.3276], ["C", 0.8333, 0.5, 0.3276], ["C", 0.0, 0.8333, 0.3276], ["C", 0.0, 0.3333, 0.3276], ["H", 0.1667, 0.6667, 0.3066], ["H", 0.3333, 0.0, 0.3066], ["H", 0.1667, 0.1667, 0.3066], ["H", 0.3333, 0.5, 0.3066], ["H", 0.5, 0.8333, 0.3066], ["H", 0.5, 0.3333, 0.3066], ["H", 0.6667, 0.6667, 0.3066], ["H", 0.8333, 0.0, 0.3066], ["H", 0.6667, 0.1667, 0.3066], ["H", 0.8333, 0.5, 0.3066], ["H", 0.0, 0.8333, 0.3066], ["H", 0.0, 0.3333, 0.3066], ["Si", 0.0032, 0.4999, 0.001], ["Si", 0.1644, 0.8334, 0.9998], ["Si", 0.9975, 0.9991, 0.9994], ["Si", 0.1669, 0.3325, 0.9993], ["Si", 0.3336, 0.6662, 1.0], ["Si", 0.3291, 0.1632, 0.0006], ["Si", 0.5005, 0.5006, 0.9971], ["Si", 0.6667, 0.8418, 0.9999], ["Si", 0.495, 0.9981, 0.0002], ["Si", 0.6661, 0.3322, 0.0072], ["Si", 0.8325, 0.6661, 0.9974], ["Si", 0.8366, 0.1689, 0.9994], ["C", 0.1673, 0.6686, 0.0124], ["C", 0.3316, 0.9992, 0.0128], ["C", 0.165, 0.1665, 0.0123], ["C", 0.3346, 0.4992, 0.0117], ["C", 0.4971, 0.8334, 0.0126], ["C", 0.4983, 0.3328, 0.0116], ["C", 0.6664, 0.6692, 0.0103], ["C", 0.8353, 0.0033, 0.0125], ["C", 0.666, 0.1647, 0.0124], ["C", 0.8341, 0.5004, 0.0119], ["C", 0.9972, 0.8315, 0.0118], ["C", 0.0007, 0.3329, 0.0126], ["Si", 0.1673, 0.6674, 0.0493], ["Si", 0.3324, 0.9989, 0.0494], ["Si", 0.1656, 0.1663, 0.0492], ["Si", 0.334, 0.5002, 0.0488], ["Si", 0.4986, 0.8325, 0.0493], ["Si", 0.4989, 0.3333, 0.0498], ["Si", 0.6666, 0.6678, 0.0482], ["Si", 0.8346, 0.0007, 0.0492], ["Si", 0.6666, 0.1656, 0.0501], ["Si", 0.8341, 0.5008, 0.0499], ["Si", 0.9989, 0.833, 0.0488], ["Si", 0.0005, 0.3326, 0.0493], ["C", 0.1667, 0.5, 0.0616], ["C", 0.3333, 0.8333, 0.0616], ["C", 0.1667, 1.0, 0.0616], ["C", 0.3333, 0.3333, 0.0616], ["C", 0.5, 0.6667, 0.0616], ["C", 0.5, 0.1667, 0.0616], ["C", 0.6667, 0.5, 0.0616], ["C", 0.8333, 0.8333, 0.0616], ["C", 0.6667, 1.0, 0.0616], ["C", 0.8333, 0.3333, 0.0616], ["C", 0.0, 0.6667, 0.0616], ["C", 0.0, 0.1667, 0.0616], ["Si", 0.1667, 0.5, 0.0988], ["Si", 0.3333, 0.8333, 0.0988], ["Si", 0.1667, 1.0, 0.0988], ["Si", 0.3333, 0.3333, 0.0988], ["Si", 0.5, 0.6667, 0.0988], ["Si", 0.5, 0.1667, 0.0988], ["Si", 0.6667, 0.5, 0.0988], ["Si", 0.8333, 0.8333, 0.0988], ["Si", 0.6667, 1.0, 0.0988], ["Si", 0.8333, 0.3333, 0.0988], ["Si", 0.0, 0.6667, 0.0988], ["Si", 0.0, 0.1667, 0.0988], ["C", 0.1667, 0.6667, 0.1111], ["C", 0.3333, 0.0, 0.1111], ["C", 0.1667, 0.1667, 0.1111], ["C", 0.3333, 0.5, 0.1111], ["C", 0.5, 0.8333, 0.1111], ["C", 0.5, 0.3333, 0.1111], ["C", 0.6667, 0.6667, 0.1111], ["C", 0.8333, 0.0, 0.1111], ["C", 0.6667, 0.1667, 0.1111], ["C", 0.8333, 0.5, 0.1111], ["C", 0.0, 0.8333, 0.1111], ["C", 0.0, 0.3333, 0.1111], ["Si", 0.1667, 0.6667, 0.1482], ["Si", 0.3333, 0.0, 0.1482], ["Si", 0.1667, 0.1667, 0.1482], ["Si", 0.3333, 0.5, 0.1482], ["Si", 0.5, 0.8333, 0.1482], ["Si", 0.5, 0.3333, 0.1482], ["Si", 0.6667, 0.6667, 0.1482], ["Si", 0.8333, 0.0, 0.1482], ["Si", 0.6667, 0.1667, 0.1482], ["Si", 0.8333, 0.5, 0.1482], ["Si", 0.0, 0.8333, 0.1482], ["Si", 0.0, 0.3333, 0.1482], ["C", 1.0, 0.5, 0.1604], ["C", 0.1667, 0.8333, 0.1604], ["C", 0.0, 0.0, 0.1604], ["C", 0.1667, 0.3333, 0.1604], ["C", 0.3333, 0.6667, 0.1604], ["C", 0.3333, 0.1667, 0.1604], ["C", 0.5, 0.5, 0.1604], ["C", 0.6667, 0.8333, 0.1604], ["C", 0.5, 1.0, 0.1604], ["C", 0.6667, 0.3333, 0.1604], ["C", 0.8333, 0.6667, 0.1604], ["C", 0.8333, 0.1667, 0.1604], ["Si", 1.0, 0.5, 0.1976], ["Si", 0.1667, 0.8333, 0.1976], ["Si", 0.0, 0.0, 0.1976], ["Si", 0.1667, 0.3333, 0.1976], ["Si", 0.3333, 0.6667, 0.1976], ["Si", 0.3333, 0.1667, 0.1976], ["Si", 0.5, 0.5, 0.1976], ["Si", 0.6667, 0.8333, 0.1976], ["Si", 0.5, 1.0, 0.1976], ["Si", 0.6667, 0.3333, 0.1976], ["Si", 0.8333, 0.6667, 0.1976], ["Si", 0.8333, 0.1667, 0.1976], ["C", 0.1667, 0.6667, 0.2099], ["C", 0.3333, 0.0, 0.2099], ["C", 0.1667, 0.1667, 0.2099], ["C", 0.3333, 0.5, 0.2099], ["C", 0.5, 0.8333, 0.2099], ["C", 0.5, 0.3333, 0.2099], ["C", 0.6667, 0.6667, 0.2099], ["C", 0.8333, 0.0, 0.2099], ["C", 0.6667, 0.1667, 0.2099], ["C", 0.8333, 0.5, 0.2099], ["C", 0.0, 0.8333, 0.2099], ["C", 0.0, 0.3333, 0.2099], ["H", 0.1667, 0.6667, 0.2309], ["H", 0.3333, 0.0, 0.2309], ["H", 0.1667, 0.1667, 0.2309], ["H", 0.3333, 0.5, 0.2309], ["H", 0.5, 0.8333, 0.2309], ["H", 0.5, 0.3333, 0.2309], ["H", 0.6667, 0.6667, 0.2309], ["H", 0.8333, 0.0, 0.2309], ["H", 0.6667, 0.1667, 0.2309], ["H", 0.8333, 0.5, 0.2309], ["H", 0.0, 0.8333, 0.2309], ["H", 0.0, 0.3333, 0.2309], ["O", 0.8197, 0.7982, 0.8003], ["Ba", 0.2063, 0.0191, 0.8692], ["O", 0.822, 0.1539, 0.57], ["O", 0.0569, 0.2563, 0.7502], ["Ba", 0.3324, 0.9755, 0.6058], ["O", 0.3491, 0.0731, 0.7138], ["Ba", 0.1562, 0.6765, 0.7883], ["O", 0.3201, 0.6443, 0.5697], ["O", 0.8294, 0.6458, 0.5702], ["O", 0.1275, 0.9081, 0.8076], ["O", 0.18, 0.4207, 0.7957], ["Ba", 0.7672, 0.0166, 0.7098], ["O", 0.5631, 0.4478, 0.7131], ["O", 0.6194, 0.9275, 0.9219], ["Ba", 0.469, 0.2756, 0.9286], ["Ba", 0.7255, 0.6591, 0.7442], ["O", 0.9788, 0.4904, 0.569], ["O", 0.2191, 0.8437, 0.7482], ["O", 0.5931, 0.7283, 0.7013], ["Al", 0.1712, 0.1692, 0.583], ["O", 0.3392, 0.4917, 0.6152], ["O", 0.7902, 0.1246, 0.8808], ["O", 0.3502, 0.1729, 0.8289], ["Al", 0.6638, 0.0353, 0.9514], ["O", 0.2976, 0.7598, 0.6351], ["O", 0.3268, 0.174, 0.5697], ["Al", 0.4181, 0.0639, 0.6825], ["Al", 0.0116, 0.3242, 0.7782], ["Ba", 0.6236, 0.9618, 0.7844], ["O", 0.1632, 0.342, 0.9672], ["Ba", 0.0258, 0.2108, 0.9133], ["O", 0.92, 0.6084, 0.8204], ["Al", 0.3172, 0.0439, 0.805], ["Ba", 0.3473, 0.3925, 0.7589], ["O", 0.0167, 0.7151, 0.6418], ["Al", 0.1594, 0.0009, 0.9541], ["Ba", 0.6708, 0.7038, 0.9363], ["O", 0.8209, 0.46, 0.6161], ["Ba", 0.5211, 0.3924, 0.6141], ["Al", 0.6249, 0.6727, 0.8031], ["O", 0.3205, 0.6547, 0.9676], ["Ba", 0.7375, 0.3712, 0.7988], ["O", 0.8323, 0.6478, 0.966], ["Ba", 0.3268, 0.8302, 0.9299], ["Ba", 0.0808, 0.8566, 0.7078], ["O", 0.3147, 0.1501, 0.9688], ["Ba", 0.3213, 0.3861, 0.8329], ["O", 0.7174, 0.6415, 0.6319], ["O", 0.4067, 0.9429, 0.8106], ["O", 0.0182, 0.5015, 0.9693], ["Al", 0.6742, 1.0, 0.5842], ["O", 0.1871, 0.3365, 0.5696], ["O", 0.0177, 0.0295, 0.5679], ["O", 0.5339, 0.0188, 0.7462], ["Ba", 0.0319, 0.0283, 0.7714], ["Al", 0.3453, 0.5061, 0.5818], ["Al", 0.4761, 0.5412, 0.6992], ["O", 0.6659, 0.1861, 0.9275], ["O", 0.1373, 0.5021, 0.9216], ["Al", 0.1841, 0.773, 0.6581], ["O", 0.3444, 0.1213, 0.7725], ["O", 0.8241, 0.1688, 0.9676], ["O", 0.9515, 0.2137, 0.6775], ["Ba", 0.2008, 0.2369, 0.6605], ["O", 0.5663, 0.7116, 0.8333], ["O", 0.1603, 0.8293, 0.5717], ["Al", 0.3717, 0.0256, 0.7463], ["O", 0.6672, 0.8766, 0.9691], ["Ba", 0.8941, 0.8562, 0.6054], ["O", 0.8758, 0.1805, 0.7973], ["Al", 0.8239, 0.4855, 0.5819], ["O", 0.135, 0.2109, 0.8694], ["O", 0.9509, 0.4446, 0.7675], ["O", 0.8991, 0.902, 0.7325], ["Ba", 0.3872, 0.777, 0.7165], ["Al", 0.9545, 0.7877, 0.8203], ["Ba", 0.5258, 0.7396, 0.6441], ["O", 0.6742, 0.9876, 0.6178], ["O", 0.4618, 0.9959, 0.8862], ["Al", 0.8344, 0.5814, 0.6425], ["O", 0.0068, 0.9997, 0.9672], ["Al", 0.5873, 0.4022, 0.6804], ["O", 0.5185, 0.9982, 0.5702], ["Ba", 0.4295, 0.8277, 0.8503], ["O", 0.5024, 0.0053, 0.9682], ["O", 0.5024, 0.2306, 0.6656], ["Ba", 0.8987, 0.0705, 0.8432], ["Ba", 0.7428, 0.2009, 0.6491], ["O", 0.7686, 0.4754, 0.6709], ["O", 0.678, 0.8482, 0.5701], ["O", 0.5818, 0.4912, 0.8037], ["Ba", 0.7182, 0.5924, 0.8589], ["O", 0.1961, 0.0249, 0.9211], ["O", 0.157, 0.6784, 0.6877], ["Ba", 0.8611, 0.4684, 0.9299], ["O", 0.4935, 0.5014, 0.569], ["O", 0.1709, 0.1332, 0.6157], ["Al", 0.6371, 0.0684, 0.9002], ["O", 0.3115, 0.4924, 0.7142], ["Ba", 0.1168, 0.5437, 0.6116], ["Al", 0.1677, 0.4975, 0.9546], ["O", 0.4692, 0.4672, 0.6678], ["O", 0.5508, 0.6962, 0.7735], ["O", 0.2513, 0.9594, 0.6652], ["O", 0.6701, 0.5074, 0.9045], ["O", 0.1683, 0.8503, 0.9675], ["O", 0.5394, 0.9967, 0.6815], ["Ba", 0.0407, 0.4204, 0.7119], ["O", 0.939, 0.8417, 0.8524], ["O", 0.665, 0.3412, 0.5694], ["O", 0.5027, 0.4856, 0.9657]]}, "definitions": "The barrier for holes is the channel's valence edge less the insulator's, and that for electrons is the insulator's conduction edge less the channel's. By our own rule, the glass's valence edge passes over one filled level for every 20 anions, which in oxides usually puts it 0.2 to 0.7 eV under the highest, and with nitrogen can put it further. Its conduction edge passes over up to as many empty levels that are spread over fewer than ten atoms.", "run_times": ["r²SCAN and HSE06 on the channel's crystal (8 atoms): 8 s on 16 vCPUs (Intel Xeon).", "melt, quench and vibrations of the glass with PET-MAD, 6 runs (99 atoms): 1,309 to 2,111 s each on 4 vCPUs (AMD EPYC).", "r²SCAN relaxation of the glass in the DFT code, 6 runs (99 atoms): 98 to 584 s each on 16 vCPUs (AMD EPYC).", "levels of the glass in the DFT code, once with HSE06 and twice with dielectric-dependent PBE0, 6 runs (99 atoms): 202 to 371 s each on 16 vCPUs (AMD EPYC).", "melt and quench of the insulator on the channel with PET-MAD, 10 runs (279 atoms): 486 to 1,387 s each on 16 vCPUs (AMD EPYC, Intel Xeon).", "r²SCAN relaxation of the stack in the DFT code, 10 runs (375 atoms): 350 to 1,085 s each on 16 vCPUs (Intel Xeon)."]}